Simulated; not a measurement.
{"formula": "Y4Mo4O11", "space_group": "Pbam", "property": "surface energy and band edges", "of": {"face": "(0 1 0)", "termination": "Y, with Y at 0.17 Å and 4 O at 0.99 Å beneath it as cut"}, "method": {"name": "r²SCAN+U (U = 2.7 eV on Mo) on a slab", "program": "dft", "known_error": "Magnets with a gap are untested, and on ten faces of other crystals ionisation energies were on average 0.8 eV too low in r²SCAN and 0.4 eV off in HSE06, and up to 1.7 and 1.1 too low. No slab in those tests had a U."}, "notes": ["Those differ slightly, which adds to the error of any difference between the runs, and can by itself fail a check.", "The slab was started in the crystal's magnetic order, and no other was tried at the face.", "The band edges are the crystal's own, and leave out the face's states in the gap.", "The moments are sizes, for each element's outermost atoms, however deep those lie. Each is within a sphere whose radius is about 0.4 of its atom's shortest bond, so a change in that bond at the face changes the value by that alone.", "The cut breaks 19.2 Y–O (2.29 to 2.63 Å) bonds per nm², for the two new faces together.", "In the slab's middle, the orbitals that have a U started from the crystal's own filling. Near its faces they went on from a thinner slab's, which had started from that too. The free atoms were slightly shaken. The outer ions' other fillings weren't searched, and one may lie lower.", "The slab is bare and stoichiometric. A learned potential (PET-OMat) chose its cut and starting positions, from which r²SCAN+U relaxed it, with its middle held. A reconstruction may have been missed.", "The remaining notes are on the crystal's structure and ground state.", "The gap in r²SCAN+U may be too narrow, but a U on Mo or W can also open a gap in a crystal that is really a metal.", "r²SCAN+U can choose the wrong magnetic order, or give one to a crystal that really has none."], "caution": "Some of these results are doubtful; see the notes after them.", "values": {"surface_energy_J_per_m2": 1.53, "ionisation_energy_eV": 1.96, "electron_affinity_eV": 0.49, "gap_at_face_eV": 0.62, "filled_surface_states_above_valence_top_eV": 0.2, "empty_surface_states_below_conduction_bottom_eV": 0.66, "tensile_surface_stress_averaged_over_directions_N_per_m": -1.3, "outer_atoms_move_out_from_slab_middle_A": {"Y": -0.26}, "moment_within_spheres_of_topmost_atoms_μB": {"Mo": 1.23}, "their_moment_within_spheres_in_the_crystal_μB": {"Mo": 1.26}}, "structure": {"cell": {"a": 10.779, "b": 16.025, "c": 5.792}, "sites": [["Y", "4g", 0.0804, 0.0977, 0], ["Y", "4g", 0.1785, 0.7752, 0], ["Y", "4h", 0.1015, 0.2356, 0.5], ["Y", "4h", 0.1112, 0.9207, 0.5], ["Mo", "4g", 0.0995, 0.4276, 0], ["Mo", "4h", 0.0946, 0.4329, 0.5], ["Mo", "8i", 0.1374, 0.5879, 0.2528], ["O", "4e", 0, 0, 0.2524], ["O", "4g", 0.0469, 0.6589, 0], ["O", "4g", 0.2364, 0.5205, 0], ["O", "4h", 0.0407, 0.6579, 0.5], ["O", "4h", 0.2377, 0.5198, 0.5], ["O", "8i", 0.0349, 0.8269, 0.251], ["O", "8i", 0.1946, 0.3593, 0.2585], ["O", "8i", 0.2271, 0.1748, 0.2375]], "relaxed_in": "r²SCAN+U (U = 2.7 eV on Mo)", "starting_structure": "a measured one from the Crystallography Open Database", "slab": {"atoms": 152, "thickness_A": 32.0, "surface_cell": {"a": 5.79, "b": 10.78, "gamma": 90.0}}}, "ground_state": {"method": "r²SCAN+U", "program": "dft", "energy_above_hull_meV_per_atom": 107, "magnetic_order": "antiferromagnetic"}, "notes_on_the_results": {"notes": ["The lowest of the face's empty states lies only 1.14 eV under the vacuum level, and so may reach well outside the face.", "A calculation of the band edges in HSE06 failed, since the slab's spins changed in one of its runs.", "The remaining notes are on the crystal's structure and ground state.", "The lowest calculated mixture of competing phases rests on the fitted energy of Mo, with which that metal's compounds are usually off by 0.1 eV for each of its atoms, and seldom by over 0.3. Alloys and other metal-rich compounds of Mo are left out in r²SCAN+U, and one of them might lower the mixture.", "In its magnetic order, a distortion shifts atoms by up to 0.03 Å, which is averaged out in the structure that is given.", "A U works against bonds between atoms of Mo or W, and favours moments in their place. In this crystal, atoms of Mo or W have moments, and their polyhedra share edges or faces. Not all such neighbours really bond. But if these do, their moments, their couplings and the gap may be false, and a form with shorter bonds may be more stable. An oxide may also seem much more stable than it is: of 36 with such moments, the U lowered the energy above the hull in 28, and by over 100 meV per atom in 11."]}, "run_times": {"this_property": ["The learned potential PET-OMat, first guess at the structure, which DFT may not use (76 atoms): 14 s on 4 vCPUs (AMD EPYC).", "The learned potential PET-OMat, screening and relaxations of candidate slabs, 5 runs: from 9 s (at most 96 atoms) to 12 min (at most 200 atoms, 6 faces) on 16 vCPUs (AMD EPYC), summing to 24 min.", "r²SCAN+U relaxation in a fixed cell, 8 runs (spin-polarised): from 2.2 min (76 atoms, 16 k-points, 6 steps) to 45 min (152 atoms, 3 k-points, cell with vacuum, 16 steps) on 16 vCPUs, summing to 94 min.", "r²SCAN+U single point, 11 runs (spin-polarised): from 82 s (76 atoms, 6 k-points, cell with vacuum) to 15 min (152 atoms, 15 k-points, cell with vacuum) on 16 vCPUs (Intel Xeon), summing to 60 min.", "r²SCAN+U single point with band energies, 3 runs (spin-polarised): from 45 s (76 atoms, 6 k-points, bands at 1 k-point) to 33 min (152 atoms, 15 k-points, bands at 22 k-points, cell with vacuum) on 16 vCPUs (Intel Xeon), summing to 34 min.", "HSE06 single point with band energies (76 atoms, 6 k-points, bands at 2 k-points, spin-polarised): 4.8 min on 32 vCPUs (AMD EPYC).", "PBEsol+U single point, 2 runs (76 atoms, 4 k-points, spin-polarised): 58 to 65 s each on 4 vCPUs (AMD EPYC).", "PBEsol+U search for the lowest filling of the orbitals (76 atoms, 4 k-points, spin-polarised, light settings): 2.9 min on 4 vCPUs (AMD EPYC).", "HSE06 single point with band energies (76 atoms, 6 k-points, bands at 2 k-points, spin-polarised): 27 min on 32 vCPUs (AMD EPYC).", "HSE06 single point (76 atoms, 6 k-points, spin-polarised, cell with vacuum): 8.4 h on 32 vCPUs (AMD EPYC).", "Together these used 342 vCPU-hours.", "These runs were for 3 cuts of its faces together."]}}